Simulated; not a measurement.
{"formula": "Lu2FeB6", "space_group": "Pbam", "property": "Bader charges", "method": {"name": "r²SCAN, with Bader's analysis of the density", "program": "our DFT code", "known_error": "In our tests on over 100 crystals, our DFT code's and VASP's mean charges of an element differed by 0.01 e in the median, and by about 0.3 e at most, in perchlorates, where our DFT code's match a calculation with all the electrons."}, "notes": ["Sites are numbered by element in the order of the structure's list, and are given only where an element's atoms differ by 0.05 e or more.", "A Bader charge is not an oxidation state: in a salt it's usually smaller, and in an alloy it also counts how the atoms share the space.", "Our own script averages the atoms' charges, and gives any maximum of the density on a bond between two like atoms of a non-metal or metalloid to those atoms.", "Electrons between the atoms, as in an electride, count as an atom's unless the density has a maximum there."], "values": {"mean_charges_e": {"Lu": 1.69, "Fe": 0.36, "B": -0.62}, "charges_of_unlike_sites_e": {"Lu1": 1.61, "Lu2": 1.77, "B1": -0.61, "B2": -0.55, "B3": -0.82, "B4": -0.56, "B5": -0.61, "B6": -0.59}, "mean_basin_volumes_Å3": {"Lu": 11.7, "Fe": 10.2, "B": 8.9}}, "structure": {"cell": {"a": 8.943, "b": 11.285, "c": 3.447}, "sites": [["Lu", "4g", 0.0569, 0.129, 0], ["Lu", "4g", 0.1774, 0.4148, 0], ["Fe", "4g", 0.1385, 0.6796, 0], ["B", "4h", 0.0159, 0.2882, 0.5], ["B", "4h", 0.0538, 0.5674, 0.5], ["B", "4h", 0.1073, 0.9706, 0.5], ["B", "4h", 0.1318, 0.8146, 0.5], ["B", "4h", 0.2094, 0.2345, 0.5], ["B", "4h", 0.2528, 0.0813, 0.5]], "relaxed_in": "r²SCAN", "starting_structure": "a measured one from the Crystallography Open Database"}, "ground_state": {"method": "r²SCAN", "program": "our DFT code", "energy_above_hull_meV_per_atom": 0, "magnetic_order": "none"}, "run_times": {"this_property": ["Our DFT code, r²SCAN single point with Bader charges (36 atoms, 240 k-points): 64 s on 16 vCPUs (Intel Xeon)."]}}